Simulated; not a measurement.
{"formula": "Y4RhIn", "space_group": "C2/c", "property": "orbital make-up of the electronic states", "method": {"name": "r²SCAN, with Löwdin's projections of the states", "program": "our DFT code", "known_error": "In our tests on 61 crystals, our DFT code and VASP agreed within 0.05 eV on a centre and 1 point on a share nine times in ten, but another choice of orbitals often changes a share by 10 to 60% of itself, and typically moves a centre by 0.1 eV, or by 0.3 for an early metal's d and 0.7 for a metal's p."}, "notes": ["Our DFT code projects the states on free atoms' orbitals, made orthogonal by Löwdin's method, and our own script averages over energy, so counts and shares are approximate."], "caution": "The crystal's structure or ground state is in some doubt; see the notes after the results.", "structure": {"cell": {"a": 8.785, "b": 12.965, "c": 6.143, "beta": 107.31}, "sites": [["Y", "8f", 0.1092, 0.168, 0.0464], ["Y", "8f", 0.2121, 0.4213, 0.394], ["Rh", "4e", 0, 1.0007, 0.25], ["In", "4e", 0, 0.625, 0.25]], "relaxed_in": "r²SCAN", "starting_structure": "a calculated one from the Alexandria database"}, "values": {"filled_shells": null, "shares_at_the_fermi_level_percent": null}, "ground_state": {"method": "r²SCAN", "program": "our DFT code", "energy_above_hull_meV_per_atom": 78, "magnetic_order": "ferromagnetic", "kind_of_order_is_decided_in_this_method": false}, "notes_on_the_results": {"notes": ["A run for this analysis departs from the ground state's: a moment differs by 0.19 μB. So one of the two isn't converged, or they are in different states. For that reason its figures, which follow, don't count as the crystal's values. Filled states per atom, of the shells that this analysis covers, with their centre, and in brackets their mean energies around the 10% and the 90% mark: Y 4d, 2.0 electrons at −1.57 eV (−3.75 to −0.18); Rh 4d, 8.3 electrons at −2.87 eV (−3.51 to −1.87); In 5s, 1.2 electrons at −5.69 eV (−6.37 to −3.53); In 5p, 2.6 electrons at −1.64 eV (−3.23 to −0.48). Energies are from the Fermi level, and states are counted down to −12 eV, or −17 for Y 4d, In 5s and In 5p. A shell may have gaps between its marks, and a little weight in a distant band can pull either one far out. The d shell of Y is wide enough to take in part of its neighbours' states, so its count can be too high.", "A run for this analysis departs from the ground state's: a moment differs by 0.19 μB. So one of the two isn't converged, or they are in different states. For that reason its figures, which follow, don't count as the crystal's values. States at the Fermi level, per eV and per atom of each element: Y 4d 0.861, Rh 4d 0.183, In 5s 0.025 and In 5p 0.348. So the states there are 74% Y 4d, 4% Rh 4d, 1% In 5s, 7% In 5p and 14% in other orbitals. The d shell of Y is wide enough to take in part of its neighbours' states, so its share can be too high. All the states, of both spins, per eV and atom: 0.774 at the Fermi level. Below it they average 0.992 over 0.3 eV and 0.741 over 1.5 eV, and above it 0.874 and 1.102. Within 1.5 eV of the Fermi level, and averaged over about 0.1 eV, that density is highest (1.46) at +1.05 eV. It is lowest (0.56) at −1.45 eV.", "The remaining notes are on the crystal's structure and ground state.", "The crystal lies 78 meV per atom above another structure of this formula, one built by analogy with a form of Tb₄RhIn, in space group F-43m.", "The magnetic order is undecided, since a rougher run with opposed spins, which are slight within the atomic spheres, ended near or below parallel spins and wasn't followed up. DFT often gives a metal weak moments that the real one lacks, so this one's may not be real."]}, "run_times": {"this_property": ["Our DFT code, r²SCAN single point with density of states, 4 runs (12 atoms, 1,100-point k-mesh for the density of states, spin-polarised): from 4.1 min (150 k-points) to 11 min (576 k-points) on 16 vCPUs (Intel Xeon), summing to 29 min."]}}